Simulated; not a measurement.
{"material": "amorphous SiO₂/largely crystalline HfO₂ with an oxide layer of 50% In and 50% Th", "family": "dipole layers between amorphous silica and largely crystalline hafnia", "design": {"dopant": "Th", "codopant": "In", "share": 50}, "added_cations_1e14_per_cm2": {"In": 3.63, "Th": 3.63}, "method": "Learned potentials made this structure. NEP89 quenched the two films, and PET-MAD relaxed them, and then, with every mass set to 25 u, melted the middle of the stack at 5000 K, held it at 3200 K for 4.5 ps, cooled it to 1400 K in 9 ps and then to 100 K, and relaxed it. r²SCAN at 500 eV (PAW, Γ point, dipole correction) then relaxed it for up to 12 steps, towards 0.12 eV/Å. Atoms tagged 0 stayed where the potentials put them, and those tagged 2 moved as one body. The undoped stacks' and crystalline oxides' values were calculated beforehand in the DFT code, with the same PAW files. A threshold shift is the vacuum step of a blank, which is the same stack with a layer of HfO₂, less this stack's.", "check_against_measurements": "This method missed its check: for six elements, differences between mean shifts were 0.32 V off, where 0.25 was allowed and predicting no change gives 0.44. That supports a large change's direction, and not its size. The other quantities are unchecked. No measured shift was compared for In. No measured shift was compared for Th.", "limits": "There is no silicon channel, gate metal or fixed charge, and the layer was put at the interface by hand. The potentials have no explicit long-range electrostatics. PET-MAD's energies favour large dipoles more than r²SCAN's do, so it probably exaggerates differences between layers. The slab's free faces can set its gap. The melt's height is fixed by an assumed volume for each oxide, which the added thickness mostly repeats.", "note": "This is one small glass. Its step scatters from glass to glass by 0.6 to 1.2 V, depending on the layer, so only the mean of many is a prediction. A state's shares are as the DFT code divides it among the atoms, and another division would give other shares.", "zero_of_the_shifts": "The blank only adds HfO₂ to HfO₂, which should shift nothing, yet its vacuum step lies 0.26 ± 0.05 V from that of the stack with no layer, for an unknown cause. So the zero of these shifts is unsure by about that much, and those from the blank were mostly more negative than the measured ones. This layer's mean shift is negative from the blank and positive from the stack with no layer, so the calculation doesn't show which way it moves a threshold.", "threshold_shift_of_all_cells_V": {"mean": -0.2, "standard_error": 0.065, "cells": 126, "mean_from_the_stack_with_no_layer": 0.063}, "r2SCAN": {"vacuum_step_hafnia_less_silica_eV": -0.815, "slab_gap_eV": 2.858, "highest_filled_state_shares": {"Si": 0.0, "O": 0.95, "Hf": 0.05, "In": 0.0, "Th": 0.01}, "lowest_empty_state_shares": {"Si": 0.03, "O": 0.46, "Hf": 0.0, "In": 0.5, "Th": 0.0}, "threshold_shift_V": -1.16, "largest_force_left_eV_per_angstrom": 0.084, "dopants": {"In": {"effective_coordination_number": 4.63, "oxygen_bond_angstrom": 2.119, "share_of_its_oxygens_on_Si": 0.44, "share_of_its_oxygens_on_Hf": 0.61}, "Th": {"effective_coordination_number": 5.53, "oxygen_bond_angstrom": 2.338, "share_of_its_oxygens_on_Si": 0.5, "share_of_its_oxygens_on_Hf": 0.5}}, "Si_O_Si_bridges": 38, "oxygens_on_one_Si": 20, "O_O_bonds": 0}, "structure_from_the_learned_potentials": {"cell_angstrom": [10.5, 10.5, 29.0], "elements": "Si Si O O O Si O Si Si O O Si O O Si O O O O O O Si O O Si Si Si Si O O O Si O O O O Si O Si O O O O O Si O O O Si O O Si O Si O O Si O O O Si O Si O O O O O Si O Si O O O O Hf O Hf O Hf O O Hf O Hf Hf O O Hf O O O Hf O Hf O Hf O O O Hf O Hf O Hf Hf O Hf O O O O O O O O O O O O Hf O O O O Hf Hf O O Hf O O O Hf Hf Hf O Hf O O Hf O O O O In Th In O O O In O In O O Th O O O O Th O O Th O", "tags": "0110110001000111101101101011110110011101111111001001001110100000110001002121111122221222211212122111112211122121112121212212121212222122211122111111111111111111111111", "positions_angstrom": [[5.265, 9.789, 6.068], [7.544, 5.761, 9.119], [1.509, 5.154, 15.491], [4.364, 3.748, 6.472], [8.495, 5.003, 10.262], [4.719, 2.661, 14.826], [2.082, 4.79, 7.123], [4.171, 7.804, 8.081], [0.012, 1.104, 6.794], [3.254, 9.967, 12.145], [4.382, 6.175, 7.8], [0.307, 8.926, 5.803], [2.952, 1.602, 7.278], [9.817, 1.535, 12.381], [9.488, 7.282, 12.993], [10.032, 7.311, 14.562], [5.45, 9.593, 20.322], [5.263, 8.869, 7.445], [0.159, 3.764, 11.2], [9.244, 8.777, 12.376], [6.665, 4.502, 8.593], [4.227, 8.919, 12.928], [1.788, 2.926, 9.006], [0.81, 10.486, 5.906], [2.074, 4.164, 14.312], [8.231, 9.89, 6.04], [3.92, 6.176, 13.821], [5.907, 8.298, 10.431], [6.594, 10.192, 17.793], [1.901, 1.783, 11.936], [0.596, 0.721, 8.293], [10.186, 8.504, 15.705], [0.832, 3.373, 13.674], [3.448, 6.298, 5.432], [4.139, 8.991, 5.142], [0.248, 6.637, 12.15], [2.239, 0.357, 11.26], [9.017, 2.322, 9.741], [2.056, 1.378, 8.611], [3.168, 3.127, 14.93], [9.388, 8.372, 9.573], [4.667, 9.554, 14.348], [6.72, 6.798, 10.177], [8.194, 6.353, 12.916], [9.642, 3.783, 9.936], [7.136, 0.75, 12.74], [1.498, 8.148, 5.012], [10.365, 4.466, 8.599], [0.508, 2.595, 12.274], [6.758, 9.815, 5.381], [2.825, 8.132, 7.222], [5.961, 3.33, 9.612], [8.307, 6.558, 7.892], [2.994, 7.885, 5.615], [4.446, 8.067, 9.654], [2.868, 0.605, 9.768], [6.453, 2.176, 12.41], [8.932, 0.849, 6.431], [0.84, 10.09, 10.983], [9.318, 9.075, 5.114], [3.603, 5.219, 6.692], [0.397, 2.699, 6.684], [4.455, 2.186, 7.079], [5.073, 0.924, 6.242], [4.891, 1.308, 15.714], [5.466, 4.352, 10.771], [5.297, 2.321, 8.478], [10.45, 8.149, 7.221], [1.056, 3.74, 7.793], [5.411, 5.914, 13.282], [9.045, 8.014, 8.051], [8.076, 9.159, 7.473], [2.009, 5.626, 23.928], [3.347, 7.599, 13.289], [9.005, 5.626, 23.925], [7.74, 3.204, 15.772], [8.726, 9.106, 15.933], [3.887, 5.583, 19.748], [2.179, 6.917, 19.089], [6.978, 3.143, 19.46], [8.998, 2.816, 23.984], [2.003, 0.375, 23.934], [0.256, 1.667, 23.562], [0.26, 0.414, 21.979], [0.154, 4.976, 19.808], [9.011, 9.505, 22.465], [9.01, 0.377, 23.936], [0.255, 3.14, 22.176], [3.757, 6.915, 23.561], [9.718, 3.294, 16.17], [5.467, 8.432, 11.996], [5.506, 8.065, 23.988], [7.434, 6.42, 19.953], [5.502, 0.375, 23.921], [5.964, 5.852, 16.506], [7.264, 0.408, 21.978], [2.007, 4.253, 22.457], [8.69, 4.388, 20.299], [0.739, 5.076, 17.873], [2.032, 9.796, 20.317], [1.899, 3.118, 17.97], [5.452, 4.296, 20.327], [9.002, 4.251, 22.459], [7.243, 5.662, 21.978], [5.441, 8.358, 18.489], [2.506, 6.341, 17.042], [5.726, 3.834, 15.388], [5.5, 4.255, 22.461], [2.009, 2.818, 23.985], [9.568, 6.735, 19.669], [2.007, 8.068, 23.986], [7.102, 2.927, 17.544], [0.644, 9.804, 15.422], [5.746, 1.544, 19.762], [7.261, 8.386, 22.176], [8.351, 1.66, 19.71], [5.502, 5.623, 23.939], [10.5, 0.014, 18.149], [3.745, 0.406, 21.973], [6.873, 5.454, 18.335], [5.507, 9.497, 22.457], [5.499, 2.816, 23.985], [2.659, 8.218, 16.405], [3.758, 8.382, 22.168], [6.176, 7.824, 16.508], [3.752, 1.666, 23.554], [3.88, 0.479, 19.853], [3.754, 3.13, 22.16], [7.378, 8.258, 19.169], [7.256, 6.915, 23.562], [0.26, 8.386, 22.166], [0.261, 5.663, 21.974], [7.249, 3.136, 22.166], [7.275, 10.437, 19.708], [0.26, 6.919, 23.556], [2.008, 9.504, 22.459], [3.761, 5.659, 21.977], [6.78, 5.259, 12.092], [2.86, 1.967, 19.187], [3.341, 4.524, 17.942], [7.252, 1.669, 23.557], [9.012, 8.066, 23.988], [5.393, 6.975, 20.112], [9.164, 9.706, 20.374], [6.497, 2.146, 10.724], [9.968, 5.437, 16.165], [2.981, 10.268, 16.054], [0.381, 8.16, 10.911], [5.055, 2.318, 13.249], [0.286, 2.954, 19.18], [6.871, 9.518, 10.123], [10.144, 1.096, 16.337], [2.88, 5.073, 13.25], [10.354, 1.12, 19.98], [7.309, 3.499, 12.91], [3.943, 9.848, 18.132], [6.759, 10.01, 15.581], [4.061, 6.053, 15.452], [7.9, 5.317, 15.83], [8.216, 1.242, 15.486], [1.682, 1.659, 16.594], [8.589, 0.292, 10.993], [4.449, 6.622, 17.895], [2.078, 4.547, 20.371], [0.455, 8.498, 19.203], [0.158, 7.503, 16.94]]}, "structure_after_r2SCAN": {"cell_angstrom": [10.5, 10.5, 29.0], "elements": "Si Si O O O Si O Si Si O O Si O O Si O O O O O O Si O O Si Si Si Si O O O Si O O O O Si O Si O O O O O Si O O O Si O O Si O Si O O Si O O O Si O Si O O O O O Si O Si O O O O Hf O Hf O Hf O O Hf O Hf Hf O O Hf O O O Hf O Hf O Hf O O O Hf O Hf O Hf Hf O Hf O O O O O O O O O O O O Hf O O O O Hf Hf O O Hf O O O Hf Hf Hf O Hf O O Hf O O O O In Th In O O O In O In O O Th O O O O Th O O Th O", "tags": "0110110001000111101101101011110110011101111111001001001110100000110001002121111122221222211212122111112211122121112121212212121212222122211122111111111111111111111111", "positions_angstrom": [[5.265, 9.789, 6.068], [7.535, 5.764, 9.119], [1.241, 5.112, 15.369], [4.364, 3.748, 6.472], [8.462, 4.977, 10.246], [4.479, 2.648, 14.658], [2.082, 4.79, 7.123], [4.171, 7.804, 8.081], [0.012, 1.104, 6.794], [3.234, 9.986, 12.074], [4.382, 6.175, 7.8], [0.307, 8.926, 5.803], [2.952, 1.602, 7.278], [9.686, 1.462, 12.314], [9.316, 7.258, 12.839], [9.893, 7.268, 14.392], [5.039, 9.621, 20.118], [5.263, 8.869, 7.445], [0.089, 3.688, 11.139], [9.149, 8.774, 12.274], [6.665, 4.502, 8.593], [4.103, 8.852, 12.831], [1.797, 2.927, 8.999], [0.81, 10.486, 5.906], [1.824, 4.143, 14.196], [8.231, 9.89, 6.04], [3.65, 6.137, 13.634], [5.847, 8.255, 10.422], [6.23, 10.202, 17.597], [1.795, 1.741, 11.931], [0.596, 0.721, 8.293], [9.961, 8.509, 15.496], [0.589, 3.304, 13.619], [3.448, 6.298, 5.432], [4.139, 8.991, 5.142], [0.024, 6.555, 11.98], [2.193, 0.352, 11.221], [8.952, 2.303, 9.627], [2.056, 1.378, 8.611], [2.932, 3.094, 14.753], [9.367, 8.4, 9.563], [4.456, 9.421, 14.283], [6.665, 6.776, 10.152], [7.984, 6.384, 12.817], [9.583, 3.749, 9.879], [6.963, 0.672, 12.665], [1.498, 8.148, 5.012], [10.365, 4.466, 8.599], [0.373, 2.52, 12.219], [6.758, 9.815, 5.381], [2.825, 8.132, 7.222], [5.949, 3.338, 9.585], [8.307, 6.558, 7.892], [2.994, 7.885, 5.615], [4.379, 8.049, 9.658], [2.872, 0.621, 9.762], [6.331, 2.118, 12.371], [8.932, 0.849, 6.431], [0.827, 10.055, 10.918], [9.318, 9.075, 5.114], [3.603, 5.219, 6.692], [0.397, 2.699, 6.684], [4.455, 2.186, 7.079], [5.073, 0.924, 6.242], [4.646, 1.278, 15.509], [5.37, 4.337, 10.716], [5.297, 2.321, 8.478], [10.45, 8.149, 7.221], [1.056, 3.74, 7.793], [5.165, 5.854, 13.156], [9.045, 8.014, 8.051], [8.076, 9.159, 7.473], [1.588, 5.655, 23.718], [3.142, 7.549, 12.993], [8.584, 5.654, 23.714], [7.465, 3.222, 15.54], [8.466, 9.024, 15.68], [3.487, 5.604, 19.546], [1.842, 6.987, 18.886], [6.583, 3.164, 19.223], [8.577, 2.845, 23.774], [1.583, 0.404, 23.724], [-0.165, 1.696, 23.352], [-0.161, 0.442, 21.768], [-0.273, 4.979, 19.611], [8.591, 9.534, 22.254], [8.589, 0.406, 23.726], [-0.166, 3.169, 21.966], [3.336, 6.944, 23.35], [9.417, 3.353, 15.967], [5.414, 8.383, 11.987], [5.086, 8.094, 23.777], [7.031, 6.432, 19.76], [5.082, 0.404, 23.71], [5.64, 5.86, 16.325], [6.844, 0.437, 21.768], [1.587, 4.282, 22.247], [8.266, 4.406, 20.096], [0.352, 5.137, 17.705], [1.615, 9.843, 20.115], [1.491, 3.178, 17.751], [5.055, 4.325, 20.117], [8.581, 4.28, 22.248], [6.822, 5.691, 21.768], [5.056, 8.371, 18.296], [2.165, 6.416, 16.851], [5.425, 3.848, 15.228], [5.079, 4.284, 22.251], [1.588, 2.846, 23.775], [9.171, 6.752, 19.468], [1.586, 8.097, 23.776], [6.807, 2.944, 17.32], [0.368, 9.831, 15.184], [5.33, 1.572, 19.518], [6.84, 8.415, 21.965], [7.945, 1.678, 19.512], [5.081, 5.652, 23.729], [10.148, 0.021, 17.925], [3.324, 0.435, 21.763], [6.494, 5.447, 18.144], [5.087, 9.526, 22.247], [5.079, 2.844, 23.775], [2.382, 8.252, 16.136], [3.337, 8.411, 21.957], [5.865, 7.828, 16.348], [3.331, 1.695, 23.344], [3.48, 0.523, 19.643], [3.333, 3.159, 21.949], [6.983, 8.271, 18.987], [6.835, 6.944, 23.352], [-0.161, 8.415, 21.955], [-0.16, 5.692, 21.763], [6.829, 3.164, 21.956], [6.868, 10.459, 19.512], [-0.161, 6.948, 23.346], [1.588, 9.532, 22.249], [3.34, 5.688, 21.766], [6.614, 5.196, 12.092], [2.443, 1.98, 18.939], [2.951, 4.556, 17.759], [6.832, 1.698, 23.346], [8.591, 8.094, 23.778], [5.0, 7.001, 19.913], [8.762, 9.731, 20.164], [6.5, 2.179, 10.702], [9.654, 5.472, 15.971], [2.683, 10.322, 15.876], [0.387, 8.139, 10.881], [4.873, 2.298, 13.088], [-0.125, 2.972, 18.954], [6.766, 9.484, 10.059], [9.854, 1.112, 16.11], [2.59, 5.042, 13.091], [9.958, 1.132, 19.744], [7.155, 3.435, 12.982], [3.561, 9.871, 17.944], [6.508, 9.973, 15.421], [3.748, 6.072, 15.254], [7.577, 5.351, 15.631], [7.939, 1.251, 15.308], [1.344, 1.717, 16.358], [8.475, 0.247, 10.916], [4.096, 6.631, 17.691], [1.66, 4.572, 20.16], [0.058, 8.511, 19.023], [-0.078, 7.549, 16.762]]}, "run_times": ["melt and quench of 2 cells with the learned potential PET-MAD, 64 runs (166 atoms): 2,127 to 7,478 s each on 4 vCPUs (AMD EPYC, Intel Xeon).", "r²SCAN relaxation, 128 runs (166 atoms): 109 to 1,569 s each on 16 vCPUs (AMD EPYC, Intel Xeon).", "HSE06 single point, 4 runs (166 atoms): 486 to 1,029 s each on 16 vCPUs (AMD EPYC, Intel Xeon)."]}